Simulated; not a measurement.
{"series": "The extrinsic stacking fault on (1 1 1) in zinc-blende crystals", "what_changes": "the crystal", "about": "These values are gathered from the members' own records, and the series may have further members that aren't given here. A pair of members is compared in the methods that have both. The methods disagree on it if two put it in opposite orders, each by more than any stated margin, and it's otherwise too close to tell if one is within that margin. Signs are counted likewise. A percentage is null where the mean size is within the margin. Agreement between methods doesn't show that they're right.", "quantities": [{"quantity": "the fault's energy, in mJ/m²", "methods_and_checks": ["r²SCAN relaxed a member in the DFT code, with plane waves and PAW, and any other functional is a single point on that structure, scaled to its own volume but for HSE06 and TASK. Against measured intrinsic, I2 and single Shockley faults in 20 semiconductors, the median error was 10% (6 mJ/m²) in r²SCAN, 11% in HSE06, 18% in PBEsol and 29% in LDA. r²SCAN missed by a factor of 1.7 to 4.6 in ZnO, where it was low, and in GaN, InN, BeO, ZnS and ZnSe, where it was high. Other stackings' energies weren't checked."], "members": [{"member": "BeSe", "r2SCAN": 35.5, "HSE06": 33.6, "PBEsol": 22.1, "LDA": 23.1}, {"member": "BeTe", "r2SCAN": 23.9, "HSE06": 23.6, "PBEsol": 10.9, "LDA": 11.0}, {"member": "BN", "r2SCAN": 189.0, "HSE06": 191.0, "PBEsol": 157.0, "LDA": 169.0}, {"member": "BP", "r2SCAN": 44.9, "HSE06": 47.5, "PBEsol": 6.2, "LDA": 7.3}, {"member": "BAs", "r2SCAN": 37.0, "HSE06": 33.4, "PBEsol": 5.8, "LDA": 4.5}, {"member": "AlN", "r2SCAN": -168.0, "HSE06": -184.0, "PBEsol": -154.0, "LDA": -159.0}, {"member": "AlP", "r2SCAN": 19.2, "HSE06": 15.9, "PBEsol": 7.3, "LDA": 8.8}, {"member": "AlAs", "r2SCAN": 24.5, "HSE06": 21.1, "PBEsol": 15.2, "LDA": 16.2}, {"member": "AlSb", "r2SCAN": 27.0, "HSE06": 25.2, "PBEsol": 19.2, "LDA": 20.1}, {"member": "SiC", "r2SCAN": -1.0, "HSE06": -9.9, "PBEsol": -23.4, "LDA": -21.9}, {"member": "ZnS", "r2SCAN": 11.8, "HSE06": 5.1, "PBEsol": 12.0, "LDA": 15.3}, {"member": "ZnSe", "r2SCAN": 18.6, "HSE06": 12.8, "PBEsol": 19.0, "LDA": 22.2}, {"member": "ZnTe", "r2SCAN": 22.1, "HSE06": 17.3, "PBEsol": 21.0, "LDA": 23.0}, {"member": "GaN", "r2SCAN": -54.4, "HSE06": -71.7, "PBEsol": -47.4, "LDA": -46.0}, {"member": "GaP", "r2SCAN": 43.2, "HSE06": 35.8, "PBEsol": 33.8, "LDA": 35.7}, {"member": "GaAs", "r2SCAN": 50.9, "HSE06": 43.4, "PBEsol": 46.2, "LDA": 48.5}, {"member": "GaSb", "r2SCAN": 46.3, "HSE06": 41.3, "PBEsol": 42.8, "LDA": 44.4}, {"member": "CdS", "r2SCAN": -11.6, "HSE06": -11.4, "PBEsol": -7.0, "LDA": -4.6}, {"member": "CdSe", "r2SCAN": -1.2, "HSE06": -1.0, "PBEsol": 3.2, "LDA": 6.0}, {"member": "CdTe", "r2SCAN": 9.2, "HSE06": 9.2, "PBEsol": 11.8, "LDA": 14.3}, {"member": "InP", "r2SCAN": 19.0, "HSE06": 16.2, "PBEsol": 18.4, "LDA": 21.3}, {"member": "InAs", "note": "In HSE06 the DFT code warned of gap_may_close. That is a numerical caution on a cell with little or no gap, and not a finding.", "r2SCAN": 29.2, "HSE06": 26.1, "PBEsol": 31.2, "LDA": 34.3}, {"member": "InSb", "note": "In HSE06 the DFT code warned of gap_may_close. That is a numerical caution on a cell with little or no gap, and not a finding.", "r2SCAN": 33.8, "HSE06": 31.6, "PBEsol": 34.8, "LDA": 37.4}], "agreement": {"margin": 2.0, "all methods": {"on_each_member's_sign": {"agree": 21, "disagree": 0, "too_close_to_tell": 2}, "on_each_pair's_order": {"agree": 189, "disagree": 42, "too_close_to_tell": 22}}, "HSE06 against r2SCAN": {"on_each_member's_sign": {"agree": 21, "disagree": 0, "too_close_to_tell": 2}, "on_each_pair's_order": {"agree": 235, "disagree": 2, "too_close_to_tell": 16}, "mean_difference": -4.21, "mean_absolute_difference_as_percent_of_the_mean_size": 11.6, "mean_absolute_difference_in_changes_between_members_as_percent_of_their_mean_size": 10.3}, "PBEsol against r2SCAN": {"on_each_member's_sign": {"agree": 21, "disagree": 0, "too_close_to_tell": 2}, "on_each_pair's_order": {"agree": 201, "disagree": 30, "too_close_to_tell": 22}, "mean_difference": -7.08, "mean_absolute_difference_as_percent_of_the_mean_size": 25.5, "mean_absolute_difference_in_changes_between_members_as_percent_of_their_mean_size": 28.3}, "LDA against r2SCAN": {"on_each_member's_sign": {"agree": 21, "disagree": 0, "too_close_to_tell": 2}, "on_each_pair's_order": {"agree": 194, "disagree": 35, "too_close_to_tell": 24}, "mean_difference": -5.13, "mean_absolute_difference_as_percent_of_the_mean_size": 24.9, "mean_absolute_difference_in_changes_between_members_as_percent_of_their_mean_size": 27.3}}}, {"quantity": "the narrowing of the gap in the repeated cell, in eV", "methods_and_checks": ["Repeating the fault confines an edge that it doesn't bind, which lessens a narrowing or makes it negative. A lone fault has no such part. r²SCAN relaxed a member in the DFT code, with plane waves and PAW, and any other functional is a single point on that structure, scaled to its own volume but for HSE06 and TASK. Against 12 measured falls of an exciton's energy at stacking faults, HSE06's narrowing had a median error of 23% (0.03 eV). It was within 15% for six of seven faults in 4H-SiC and 78% too large for the (4,1) fault, and 31 to 52% too small in GaN, ZnO and GaAs. Other boundaries' levels weren't checked. Cells half as long again moved five narrowings by 0.02 eV (14%) on average, and more than doubled 3C-SiC's, which is polar."], "members": [{"member": "BeSe", "HSE06": -0.027, "r2SCAN": -0.027, "TASK": -0.03}, {"member": "BeTe", "HSE06": -0.015, "r2SCAN": -0.015, "TASK": -0.017}, {"member": "BN", "HSE06": -0.002, "r2SCAN": -0.004, "TASK": -0.001}, {"member": "BP", "HSE06": 0.01, "r2SCAN": 0.008, "TASK": 0.007}, {"member": "BAs", "HSE06": 0.005, "r2SCAN": 0.005, "TASK": 0.004}, {"member": "AlN", "HSE06": 0.128, "r2SCAN": 0.134, "TASK": 0.162}, {"member": "AlP", "HSE06": -0.012, "r2SCAN": -0.015, "TASK": -0.016}, {"member": "AlAs", "HSE06": -0.008, "r2SCAN": -0.009, "TASK": -0.014}, {"member": "AlSb", "HSE06": 0.026, "r2SCAN": 0.027, "TASK": 0.005}, {"member": "SiC", "HSE06": 0.015, "r2SCAN": 0.013, "TASK": 0.021}, {"member": "ZnS", "HSE06": -0.005, "r2SCAN": -0.007, "TASK": -0.008}, {"member": "ZnSe", "HSE06": -0.003, "r2SCAN": -0.004, "TASK": -0.006}, {"member": "ZnTe", "HSE06": -0.001, "r2SCAN": 0.0, "TASK": -0.002}, {"member": "GaN", "HSE06": 0.02, "r2SCAN": 0.017, "TASK": 0.024}, {"member": "GaP", "HSE06": 0.02, "r2SCAN": 0.031, "TASK": 0.021}, {"member": "GaAs", "HSE06": 0.007, "r2SCAN": 0.009, "TASK": 0.006}, {"member": "GaSb", "HSE06": 0.0, "r2SCAN": 0.009, "TASK": 0.007}, {"member": "CdS", "HSE06": -0.001, "r2SCAN": -0.002, "TASK": 0.0}, {"member": "CdSe", "HSE06": -0.004, "r2SCAN": -0.003, "TASK": -0.002}, {"member": "CdTe", "HSE06": -0.005, "r2SCAN": -0.005, "TASK": -0.006}, {"member": "InP", "HSE06": -0.005, "r2SCAN": -0.004, "TASK": -0.006}, {"member": "InAs", "note": "In HSE06 the DFT code warned of gap_may_close. That is a numerical caution on a cell with little or no gap, and not a finding.", "HSE06": -0.011, "r2SCAN": -0.003, "TASK": -0.005}, {"member": "InSb", "note": "In HSE06 the DFT code warned of gap_may_close. That is a numerical caution on a cell with little or no gap, and not a finding.", "HSE06": -0.008, "TASK": -0.002}], "agreement": {"margin": 0.01, "all methods": {"on_each_member's_sign": {"agree": 7, "disagree": 0, "too_close_to_tell": 16}, "on_each_pair's_order": {"agree": 121, "disagree": 1, "too_close_to_tell": 131}}, "TASK against HSE06": {"on_each_member's_sign": {"agree": 7, "disagree": 0, "too_close_to_tell": 16}, "on_each_pair's_order": {"agree": 124, "disagree": 1, "too_close_to_tell": 128}, "mean_difference": 0.000783, "mean_absolute_difference_as_percent_of_the_mean_size": 34.9, "mean_absolute_difference_in_changes_between_members_as_percent_of_their_mean_size": 34.5}, "r2SCAN against HSE06": {"on_each_member's_sign": {"agree": 8, "disagree": 0, "too_close_to_tell": 14}, "on_each_pair's_order": {"agree": 129, "disagree": 0, "too_close_to_tell": 102}, "mean_difference": 0.00105, "mean_absolute_difference_as_percent_of_the_mean_size": 17.3, "mean_absolute_difference_in_changes_between_members_as_percent_of_their_mean_size": 16.4}}}]}